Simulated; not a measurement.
{"formula": "CdInO(AsO4)", "space_group": "C2/c", "property": "relaxed structure and formation energy", "method": {"name": "r²SCAN", "program": "dft", "known_error": "On oxides and halides in our tests, it missed measured formation enthalpies by 0.07 eV per atom and volumes by 1% on average. Its competing phases and elements may have used any of our builds. Put on one zero, their energies agreed within 0.13 meV per atom in nine of ten, but about one magnetic run in fifty ended in another state."}, "notes": ["A learned potential took the relaxation's first steps, and DFT finished it. No distortion of lower symmetry was looked for, except any that an order of spins or orbitals brings, so the crystal may be unstable against one.", "The hull is built from a list of measured and predicted phases of these elements, in the same method. Most of those were relaxed by a learned potential and then loosely by DFT, which in a few left the potential's cell as it was.", "A label such as O1 counts that element's sites, in the structure's order.", "Our list of phases has no other structure of this formula, so none was compared.", "The gap of an oxide of Zn, Cd, In or tetravalent Sn in r²SCAN is often half the real one."], "structure": {"cell": {"a": 7.068, "b": 8.965, "c": 7.358, "beta": 113.15}, "sites": [["Cd", "4e", 0, 0.3279, 0.25], ["In", "4a", 0, 0, 0], ["As", "4e", 0, 0.6674, 0.25], ["O", "4e", 0, 0.0943, 0.25], ["O", "8f", 0.1099, 0.2248, 0.6298], ["O", "8f", 0.1657, 0.4535, 0.914]], "relaxed_in": "r²SCAN", "before_relaxation": {"source": "a calculated one from the Alexandria database", "space_group": "C2/c", "cell": {"a": 7.368, "b": 9.081, "c": 7.506, "beta": 114.08}, "sites": [["Cd", "4e", 0, 0.3248, 0.25], ["In", "4a", 0, 0, 0], ["As", "4e", 0, 0.6628, 0.25], ["O", "4e", 0, 0.0918, 0.25], ["O", "8f", 0.0947, 0.23, 0.6185], ["O", "8f", 0.1705, 0.4609, 0.9061]]}}, "values": {"formation_energy_eV_per_atom": -1.541, "energy_above_hull_meV_per_atom": 18, "cohesive_energy_eV_per_atom": 4.11, "band_gap_eV": 2.03, "gap_is_direct": true, "least_direct_gap_eV": 2.03, "density_g_per_cm3": 5.92, "volume_Å3_per_atom": 13.39, "magnetic_order": "none", "dimensions_of_bonding": 3, "is_polar": false, "nearest_neighbours_Å": {"As–O": 1.69, "In–O": 2.02, "Cd–O": 2.09}, "neighbours": {"Cd": "7 O (1 at 2.09 and 6 at 2.36 to 2.75 Å)", "In": "6 O (2 at 2.02 and 4 at 2.23 Å)", "As": "4 O (2 at 1.69 and 2 at 1.70 Å) [AsO₄ tetrahedron, angles 101 to 114°]", "O1": "2 In at 2.02 Å and 1 Cd at 2.09 Å", "O2": "1 As at 1.69 Å, 1 In at 2.23 Å (As–O–In 126°) and 2 Cd at 2.59 and 2.75 Å", "O3": "1 As at 1.70 Å, 1 In at 2.23 Å and 1 Cd at 2.36 Å"}, "shortest_distances_of_other_pairs_Å": {"Cd–As": 3.04, "Cd–In": 3.47, "In–In": 3.68}, "lowest_mixture_of_other_formulas": [{"formula": "Cd3(AsO4)2", "space_group": "P2_1/c", "share_of_atoms": 0.542, "formation_energy_eV_per_atom": -1.429, "structure_is_from": "the Materials Project"}, {"formula": "InAsO4", "space_group": "Pbcn", "share_of_atoms": 0.25, "formation_energy_eV_per_atom": -1.599, "structure_is_from": "our own calculations"}, {"formula": "In2O3", "space_group": "Ia-3", "share_of_atoms": 0.208, "formation_energy_eV_per_atom": -1.851, "structure_is_from": "the Materials Project"}], "energy_above_that_mixture_meV_per_atom": 18}, "notes_on_the_results": {"notes": ["Through its 7 O, Cd shares edges with 2 Cd, 4 In and 1 As, and corners with 4 As. Through its 6 O, In shares edges with 4 Cd, and corners with 2 In (In–O–In 131°) and 4 As. Through its 4 O, As shares an edge with 1 Cd, and corners with 4 Cd and 4 In.", "The formation energy is relative to hcp Cd, tetragonal In, black As (not its usual form) and O₂ molecules.", "No moments survive from a start with parallel spins.", "The band gap is direct, at Γ."]}, "run_times": {"relaxation_and_ground_state": ["The learned potential PET-MAD, first guess at the structure, which DFT may not use (16 atoms): 11 s on 4 vCPUs (AMD EPYC).", "r²SCAN single point (16 atoms, 45 k-points, spin-polarised): 23 s on 4 vCPUs (Intel Xeon).", "r²SCAN single point (16 atoms, 175 k-points): 7 s on 16 vCPUs (Intel Xeon).", "r²SCAN relaxation (16 atoms, 45 k-points, 5 steps): 8 s on 16 vCPUs (Intel Xeon).", "r²SCAN single point with band energies (16 atoms, 45 k-points, bands at 116 k-points): 14 s on 16 vCPUs (Intel Xeon).", "r²SCAN single point with band energies (16 atoms, 45 k-points, bands at 29 k-points): 22 s on 4 vCPUs (Intel Xeon).", "Together these used 11 vCPU-minutes."]}}